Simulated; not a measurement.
{"formula": "C11H15ClN4O2", "space_group": "P-1", "property": "orbital make-up of the electronic states", "method": {"name": "r²SCAN+rVV10, with Löwdin's projections of the states", "program": "our DFT code", "known_error": "In our tests on 61 crystals, our DFT code and VASP agreed within 0.05 eV on a centre and 1 point on a share nine times in ten, but another choice of orbitals often changes a share by 10 to 60% of itself, and typically moves a centre by 0.1 eV, or by 0.3 for an early metal's d and 0.7 for a metal's p."}, "notes": ["Our DFT code projects the states on free atoms' orbitals, made orthogonal by Löwdin's method, and our own script averages over energy, so counts and shares are approximate.", "A shell's centre is the mean energy of the middle 80% of its filled states, over all its element's atoms, and its marks are the means around their 10% and 90% points. Its count includes its share of the bonds, so a formally empty shell has one too.", "What a shell has below the lowest energy that is counted, as in the 2s bands of N, O and F, is left out, so its count can be short.", "Energies are from the valence-band top, and states are counted down to −12 eV. A shell may have gaps between its marks, so its centre is a mean and needn't be a level. Weight in a distant band can pull a mark far out, and the centre too.", "The shares of the highest filled and the lowest empty state are means over any states that are degenerate with them. Those within 0.3 eV can differ, since a flatter band nearby can outweigh that state.", "The rest of the states lies in shells that aren't named, such as most elements' outer s, or in no orbital, as between the atoms.", "The remaining notes are on the crystal's structure and ground state.", "In a crystal of molecules, the gap in r²SCAN+rVV10 was typically 35 to 45% narrower than by G₀W₀ in our tests."], "structure": {"cell": {"a": 5.029, "b": 9.362, "c": 12.948, "alpha": 73.23, "beta": 80.97, "gamma": 88.92}, "sites": [["C", "2i", 0.0133, 0.102, 0.2651], ["C", "2i", 0.0615, 0.9759, 0.35], ["C", "2i", 0.2527, 0.998, 0.4127], ["C", "2i", 0.2931, 0.7716, 0.1271], ["C", "2i", 0.3004, 0.2438, 0.3182], ["C", "2i", 0.2929, 0.6446, 0.2326], ["C", "2i", 0.3217, 0.4696, 0.863], ["C", "2i", 0.3289, 0.3441, 0.9679], ["C", "2i", 0.3989, 0.5029, 0.2068], ["C", "2i", 0.419, 0.6054, 0.6172], ["C", "2i", 0.4281, 0.2013, 0.9427], ["H", "2i", 0.0905, 0.6221, 0.28], ["H", "2i", 0.1303, 0.3263, 0.0186], ["H", "2i", 0.1498, 0.7443, 0.0795], ["H", "2i", 0.18, 0.4383, 0.8166], ["H", "2i", 0.2274, 0.6595, 0.6293], ["H", "2i", 0.222, 0.8732, 0.147], ["H", "2i", 0.2508, 0.573, 0.8798], ["H", "2i", 0.2607, 0.4666, 0.1617], ["H", "2i", 0.2871, 0.1637, 0.8988], ["H", "2i", 0.3082, 0.9042, 0.4766], ["H", "2i", 0.3805, 0.4872, 0.6299], ["H", "2i", 0.4194, 0.6789, 0.2831], ["H", "2i", 0.4331, 0.112, 0.0186], ["H", "2i", 0.4652, 0.3764, 0.0161], ["H", "2i", 0.4815, 0.3453, 0.4663], ["O", "2i", 0.0163, 0.7313, 0.4505], ["O", "2i", 0.2587, 0.1859, 0.6651], ["N", "2i", 0.0675, 0.1679, 0.6205], ["N", "2i", 0.1309, 0.2309, 0.2491], ["N", "2i", 0.3697, 0.1275, 0.3994], ["N", "2i", 0.408, 0.3781, 0.306], ["Cl", "2i", 0.1972, 0.9031, 0.8279]], "relaxed_in": "r²SCAN+rVV10", "starting_structure": "a measured one from the Crystallography Open Database"}, "values": {"filled_shells": {"C 2p": {"electrons_per_atom": 2.8, "centre_eV": -4.79, "lower_mark_eV": -9.3, "upper_mark_eV": -1.8}, "H 1s": {"electrons_per_atom": 0.7, "centre_eV": -4.68, "lower_mark_eV": -9.3, "upper_mark_eV": -1.8}, "O 2p": {"electrons_per_atom": 4.4, "centre_eV": -3.44, "lower_mark_eV": -8.3, "upper_mark_eV": -1.1}, "N 2p": {"electrons_per_atom": 3.0, "centre_eV": -4.75, "lower_mark_eV": -9.3, "upper_mark_eV": -0.5}, "Cl 3p": {"electrons_per_atom": 5.0, "centre_eV": -3.41, "lower_mark_eV": -6.9, "upper_mark_eV": -1.6}}, "shares_within_0.3_eV_of_the_valence_band_top_percent": {"N 2p": 55, "C 2p": 28, "O 2p": 7, "H 1s": 7, "the rest": 2}, "shares_within_0.3_eV_of_the_conduction_band_bottom_percent": {"O 2p": 38, "N 2p": 33, "C 2p": 23, "Cl 3p": 1, "H 1s": 1, "the rest": 3}, "shares_of_the_highest_filled_state_percent": {"N 2p": 52, "C 2p": 32, "O 2p": 8, "H 1s": 7, "the rest": 2}, "shares_of_the_lowest_empty_state_percent": {"O 2p": 37, "N 2p": 32, "C 2p": 26, "H 1s": 2, "Cl 3p": 1, "the rest": 3}}, "ground_state": {"method": "r²SCAN+rVV10", "program": "our DFT code", "energy_above_hull_meV_per_atom": 313, "magnetic_order": "none"}, "run_times": {"this_property": ["Our DFT code, r²SCAN+rVV10 single point with density of states (66 atoms, 45 k-points, 385-point k-mesh for the density of states): 3.7 min on 16 vCPUs (Intel Xeon)."]}}